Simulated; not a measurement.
{"formula": "C9H6FNO3S", "space_group": "P-1", "property": "band gap under pressure", "method": {"name": "r²SCAN+rVV10, from cells of slightly less and more volume with the shape and atoms relaxed, at 0 K", "program": "dft", "known_error": "In our tests of r²SCAN on nine mostly stiff crystals without moments, the gap's dE/d ln V was on average 1.0 eV from the measured one and its dE/dP 7 meV per GPa, though a soft crystal's error per GPa can be many times that."}, "notes": ["Its molecules, chains or layers are only weakly bound to one another, so the modulus, and any slope per GPa, is rough.", "The remaining notes are on the crystal's structure and ground state.", "In a crystal of molecules, the gap in r²SCAN+rVV10 was typically 35 to 45% narrower than by G₀W₀ in our tests."], "values": {"gap_slope_with_pressure_meV_per_GPa": -100, "gap_slope_with_log_volume_eV": 1.27, "least_direct_gap_slope_with_log_volume_eV": 1.27, "hydrostatic_bulk_modulus_GPa": 12.7}, "structure": {"cell": {"a": 5.508, "b": 7.437, "c": 11.375, "alpha": 72, "beta": 76.8, "gamma": 86.61}, "sites": [["C", "2i", 0.0536, 0.2794, 0.2341], ["C", "2i", 0.0668, 0.2384, 0.4675], ["C", "2i", 0.1006, 0.1673, 0.685], ["C", "2i", 0.1348, 0.7578, 0.2848], ["C", "2i", 0.1704, 0.6884, 0.5017], ["C", "2i", 0.1736, 0.2361, 0.3381], ["C", "2i", 0.2011, 0.1654, 0.5621], ["C", "2i", 0.2351, 0.2482, 0.1406], ["C", "2i", 0.2695, 0.686, 0.3785], ["H", "2i", 0.1368, 0.6806, 0.7685], ["H", "2i", 0.2145, 0.7571, 0.1887], ["H", "2i", 0.2054, 0.1071, 0.7577], ["H", "2i", 0.2772, 0.6327, 0.574], ["H", "2i", 0.3827, 0.1046, 0.54], ["H", "2i", 0.4529, 0.6281, 0.355], ["O", "2i", 0.2588, 0.0709, 0.9729], ["O", "2i", 0.3871, 0.4082, 0.8957], ["O", "2i", 0.4476, 0.1922, 0.1787], ["N", "2i", 0.4073, 0.1863, 0.3052], ["S", "2i", 0.2373, 0.2553, 0.9856], ["F", "2i", 0.0416, 0.6843, 0.0112]], "relaxed_in": "r²SCAN+rVV10", "starting_structure": "a measured one from the Crystallography Open Database"}, "ground_state": {"method": "r²SCAN+rVV10", "program": "dft", "energy_above_hull_meV_per_atom": 385, "band_gap_eV": 3.27, "magnetic_order": "none"}, "notes_on_the_results": {"notes": ["With 2% less and more volume (steps of 0.02 in ln V), and the shape and atoms relaxed, the pressure changes by +0.28 and −0.23 GPa, which is a bulk modulus of 12.7 GPa. Each 1% of volume changes a by 0.39%, b by 0.49% and c by 0.15%, and the angles too.", "The r²SCAN+rVV10 gap changes by −26 meV when squeezed and by +25 meV when stretched, so dE/d ln V is 1.27 eV and dE/dP is −100.0 meV per GPa.", "The gap stays direct, so the least direct gap has nearly the same slope.", "The remaining notes are on the crystal's structure and ground state.", "Its volume ends 11% smaller and its cell's b ends 7% shorter than in the measured structure from which it began. The calculation leaves out thermal and zero-point expansion."]}, "run_times": {"this_property": ["r²SCAN+rVV10 relaxation in a fixed cell, 11 runs (42 atoms, 105 k-points): from 39 s (9 steps) to 2.3 min (11 steps) on 16 vCPUs, summing to 15 min.", "r²SCAN+rVV10 single point with band energies, 3 runs (42 atoms, 24 k-points, bands at 75 k-points): 19 to 42 s each on 16 vCPUs (Intel Xeon), summing to 1.7 min.", "Together these used 4.3 vCPU-hours."]}}